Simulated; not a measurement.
{"step": "IrCl(CO)3* → Ir(CO)3* + Cl*", "covered_by": "I*, 12 in the cell, or 7.6 a nm²", "face": "IrSi(011)", "about": "Part of a network of reactions for the thermal atomic layer deposition of IrSi on itself. The slab was cut from the crystal at rev-vdW-DF2's lattice (a = 5.556, b = 3.295, c = 6.265 Å), and is 7.4 Å thick, with its lowest 50% of atoms held and Si outermost. In rev-vdW-DF2 it had the lowest surface energy, by only 1 to 3%, of 38 endings of 9 low-index faces that aren't polar, each in its smallest cell, at chemical potentials midway between those of the film's equilibria with its two neighbouring solids. In rev-vdW-DF2's tests of this slab with Cl, CO and an adatom, a finer k-mesh than the energies' moved an energy of adsorption by up to 0.03 eV (1.6%), and more held layers by 0.07 eV (4.1%), where the percentages are of those energies' mean size.", "method": "Plane-wave PAW DFT in our DFT code. rev-vdW-DF2 made the structures and vibrations, from starts that learned potentials proposed, and r²SCAN+rVV10, optB88-vdW and RPBE are single points on those structures. optB88-vdW is close kin to rev-vdW-DF2, so their agreement shows little. RPBE has no dispersion, so it binds large fragments too weakly, to the slab and to each other. A star marks what is adsorbed. Energies are electronic, with no zero-point energy unless they say so. PET-MAD ran with D3 dispersion. The slab is Ir48Si48, with its lowest 48 atoms held, in a cell of 1.57 nm² by 27.5 Å, with a dipole correction. Its k-mesh is 2×2 shifted for structures and 2×2 shifted for energies, which are extrapolated from a Gaussian smearing of 0.2 eV. Each energy had a search for lower electronic states. rev-vdW-DF2's also tested for a magnet, and the other methods have spin only where it found one. In a bond or a structure the slab's atoms are marked (s) and the layer's (l), and z is from the slab's highest atom under the layer alone. Atoms count as bonded within 1.22 times the sum of their covalent radii plus 0.1 Å, and hollows of different stacking aren't told apart. Wavenumbers are with the slab held still, so by the reduced mass the stretch of a bond to one of its atoms is too low, by up to about half where that atom is much the lighter. The layer is held still too, so the stretch of a heavy atom's bond to one of its light atoms can be several times too low. The layer's copies are spectators, and whatever the equation names is added to them. Every structure has that same count, which stay whole on the slab but are arranged anew, and its energy is taken against the layer alone, as its own search arranged it, which needn't be the lowest way. What is added can squeeze the spectators into the rest of a small cell, which can cost more than on a wide face at this coverage. Only a metal atom that is added, bare or in a complex, may bond to spectators, and not if one of its ligands is their like. Any other bond to one counts as another species, and so as another step. Whether such a layer would form, or last at a process's temperature, isn't tested here. Each reactant and product is at its lowest found, in a cell of its own with the whole layer. But IrCl(CO)3* was sought by landing the free molecule, so a lower form may lie behind a barrier. A path may pass through such a form, and the values still count from the given one.", "the_layer_alone_in_rev-vdW-DF2": {"copies_by_their_bonds": {"I to 2 Ir and 1 Si": 8, "I to 1 Si": 4}}, "search": "The learned potential PET-MAD began 18 scans and 40 guesses with the bonds half made, tried tops in 96 further arrangements of the spectators, and refined the lowest. DFT tried 3 of its lowest paths, and a lower one may exist. Moves between sites, of the spectators too, are taken to be faster than the step.", "known_errors": ["Against 15 barriers of small molecules on Ru, Rh, Ir and NiAl, derived from measurements (three are those of functionals that match molecular beams, one of them RPBE), the mean absolute error was 0.41 eV (46% of the mean size) in rev-vdW-DF2, 0.50 (55%) in r²SCAN+rVV10, 0.35 (39%) in optB88-vdW and 0.16 (18%) in RPBE. On average rev-vdW-DF2 put the 7 from the gas 0.56 eV (77%) too low, the 5 splittings on the surface 0.29 eV (31%) too low and the 3 recombinations 0.28 eV (22%) too high. In rev-vdW-DF2, 29 differences between them of over 0.2 eV (0.87 on average) were 58% off, and 86% had the right sign. So rev-vdW-DF2 missed our pass mark (0.2 eV and 25%, with differences under 50% off and 85% right in sign). RPBE met it. Trends between faces are barely tested. No measured case had a halogen, a precursor or a large ligand, or was on Mo or a silicide.", "In all 26 whole reactions that were checked against tabulated enthalpies (of metal halides, carbonyls and RuO₄), all four methods put the way from the gaseous precursor to the film too far uphill, by a mean 1.6 to 1.9 eV a molecule (47% to 57% of the mean size). Their spread doesn't show this error, and how it's shared among the steps is unknown.", "That check is of clean faces. Among spectators only two values were checked, water's binding among O on Ru and CO's barrier to burning among O on Rh (with 0.44 of a layer, against the measured 0.5), and the mean absolute error was 0.18 eV (20% of the mean size) in rev-vdW-DF2, 0.33 (37%) in r²SCAN+rVV10, 0.18 (21%) in optB88-vdW and 0.27 (30%) in RPBE. These are too few for a pass.", "A lower arrangement may exist. A fragment that is no step's reactant has seldom had such a start.", "Of 161 random states and tops on covered faces, a search twice as long from another seed found one lower by over 0.1 eV for 29 (18%), by 1.12 eV at most, and only a higher one for 25. It found one for 1 of the 2 that had none.", "In 14 random cases with no spin in the narrower cells, VASP's r²SCAN+rVV10 gave the saddles' heights over their two ends within 0.008 eV of this program's on average (1.0% of their mean size), and 0.04 eV at worst."], "outcome": "The top is a saddle that was converged on DFT's forces, with a negative curvature along its mode. DFT relaxations from its two sides gave the structures before and after it. Those could stop at 0.05 eV/Å, so either may be a shelf and no true minimum.", "top_above_the_reactants_eV": {"covered": {"rev-vdW-DF2": 2.23, "r²SCAN+rVV10": 2.24, "optB88-vdW": 2.62, "RPBE": 3.61, "range": "1.38 eV, 52% of their mean size (0.39 eV without RPBE)"}, "clean": {"rev-vdW-DF2": 0.3, "r²SCAN+rVV10": 0.27, "optB88-vdW": 0.44, "RPBE": 0.55}}, "top_above_the_free_molecule_eV": {"covered": {"rev-vdW-DF2": 1.65, "r²SCAN+rVV10": 1.54, "optB88-vdW": 1.88, "RPBE": 3.91, "range": "2.37 eV, 106% of their mean size (0.34 eV without RPBE)", "signs": "agree"}, "clean": {"rev-vdW-DF2": -2.67, "r²SCAN+rVV10": -3.17, "optB88-vdW": -2.44, "RPBE": -1.03}}, "rise_of_the_top_from_the_clean_face_eV": {"rev-vdW-DF2": 4.32, "r²SCAN+rVV10": 4.71, "optB88-vdW": 4.31, "RPBE": 4.93, "range": "0.62 eV, 14% of their mean size (0.40 eV without RPBE)", "signs": "agree"}, "rates": {"about": "By transition-state theory, at kT/h over the highest in free energy of the top and the two sides, with no tunnelling, diffusion or count of equivalent paths. Where two fragments meet, a constant is per site, and is to be multiplied by both coverages. The adsorbate's atoms vibrate harmonically on a rigid slab, with imaginary modes and those under 50 cm⁻¹ raised to that, which understates the entropy of what is loosely bound. They leave out the layer's own vibrations and the entropy of its arrangements. The products apart have no energy here, so no rise to them is counted.", "°C": [200, 300, 400], "forward": {"rev-vdW-DF2_zero_point_change_to_the_top_eV": -0.02, "rev-vdW-DF2_prefactor_over_the_top_at_300_°C_per_s": "3.9e+10", "log10_rate_constant_per_s": {"rev-vdW-DF2": [-12.9, -8.9, -6.0], "r²SCAN+rVV10": [-13.0, -8.9, -6.1], "optB88-vdW": [-17.1, -12.3, -8.9], "RPBE": [-27.5, -20.9, -16.3], "range": [14.6, 12.0, 10.3], "range_without_RPBE": [4.2, 3.4, 2.9]}}, "from_the_gas": {"about": "Of an ideal gas that is trapped at every collision, and then either leaves or takes this step, on 15 sites a nm². It assumes a free way to where the path begins, which may be a ready hole in the layer, so the real chance may be orders of magnitude lower.", "collisions_per_site_and_s_at_10_Pa": [4600.0, 4200.0, 3800.0], "log10_chance_per_collision_if_the_way_in_is_free": {"rev-vdW-DF2": [-24.6, -21.4, -19.1], "r²SCAN+rVV10": [-23.4, -20.4, -18.3], "optB88-vdW": [-27.0, -23.3, -20.8], "RPBE": [-48.6, -41.2, -36.0], "range": [25.2, 20.8, 17.7], "range_without_RPBE": [3.6, 2.9, 2.5]}}}, "in_rev-vdW-DF2": {"apart": {"IrCl(CO)3*": "it lies clear of the slab"}, "along_the_path": {"before": {"eV_against_the_top_on_the_structures_mesh": 0.0, "parting_Ir1–Cl8_Å": 2.55, "bonded": "C to 1 Ir and 1 Si; O to 1 Si; Cl to 1 Si; Ir to a spectator's I"}, "top": {"eV_against_the_top_on_the_structures_mesh": 0.0, "parting_Ir1–Cl8_Å": 2.74, "bonded": "C to 1 Ir and 1 Si; O to 1 Si; Cl to 1 Si; Ir to a spectator's I"}, "after": {"eV_against_the_top_on_the_structures_mesh": -0.26, "parting_Ir1–Cl8_Å": 3.48, "bonded": "C to 1 Ir and 1 Si; O to 1 Si; Cl to 1 Si; Ir to a spectator's I"}}, "at_the_top": {"bonds_to_the_slab_Å": {"C2–Ir(s)": [2.05], "C2–Si(s)": [2.29], "O3–Si(s)": [1.78], "Cl8–Si(s)": [2.24]}, "own_bonds_Å": {"Ir1–C2": 1.97, "C2–O3": 1.3, "Ir1–C4": 1.86, "C4–O5": 1.15, "Ir1–C6": 1.99, "C6–O7": 1.15, "Ir1–Cl8": 2.74}, "bader_charge_e": -1.21, "bader_charges_e": {"Ir1": 0.59, "C2": 0.38, "O3": -1.31, "C4": 1.01, "O5": -1.09, "C6": 0.94, "O7": -1.1, "Cl8": -0.64}, "work_function_eV": {"the_layer_alone": 4.92, "with_it": 4.96}, "wavenumbers_cm-1": "38 50 59 71 74 89 106 119 176 214 221 335 358 372 400 434 478 495 525 538 775 1247 1986 2025", "to_the_nearest_spectators_Å": ["Ir1–I(l) 2.76", "C6–I(l) 3.21", "Cl8–I(l) 3.23"], "structure_Å": "Ir1 0.00 0.00 2.68; C2 -1.31 -0.25 1.23; O3 -2.60 -0.36 1.41; C4 -1.28 -0.32 3.99; O5 -2.08 -0.56 4.78; C6 1.35 0.62 4.00; O7 1.89 1.09 4.90; Cl8 -0.73 2.59 2.19; Ir(s) -0.63 0.20 -0.65; Si(s) -2.98 -0.23 -0.33; Si(s) -0.48 2.51 -0.03; I(l) 0.77 -2.63 2.30; I(l) 3.96 -0.62 2.59; I(l) 2.39 2.47 1.36"}}, "notes": ["IrCl(CO)3* is bound differently on the clean face (Ir to 2 Ir and 1 Si; C to 1 Ir; Cl to 1 Si), so the two faces' values are of unlike states.", "In RPBE the reactant lies above the free molecule at this structure, so barriers and rates from that state mean little there."], "doubts": ["Some of these results are doubtful; see the notes after them."], "notes_on_the_results": {"doubts": ["In rev-vdW-DF2 3 of 5 starts of IrCl(CO)3* on the clean face didn't stay as they were. The lowest of those became IrCl(CO)2* + CO*, 0.33 eV below the given state, which may be short-lived.", "On PET-MAD 38 of 112 starts of IrCl(CO)3* on the clean face broke up, so it may split as it lands. Its state is only the lowest that stayed whole.", "On a rigid slab the saddle has no imaginary mode, so its lowest one is left out of the rates."]}, "run_times": ["a search for a fragment's layers with the learned potential PET-MAD (116 atoms): 2,342 s on 16 vCPUs (AMD EPYC).", "anneals by molecular dynamics, and relaxations with a learned potential, and not DFT (108 atoms): 146 s on one shared H100.", "relaxations with a learned potential, and not DFT (108 atoms): 1 s on one shared H100.", "rev-vdW-DF2 relaxation of a slab in our DFT code, 3 runs (108 atoms): 189 to 431 s each on 16 vCPUs (AMD EPYC, Intel Xeon).", "rev-vdW-DF2 single point on a slab in our DFT code, with a search for lower electronic states, 4 runs (108 to 116 atoms): 98 to 498 s each on 16 vCPUs (AMD EPYC, Intel Xeon).", "a search for a fragment's poses with the learned potential PET-MAD (104 atoms): 1,069 s on 16 vCPUs (AMD EPYC).", "a search for a step's saddles with the learned potential PET-MAD, 2 runs (104 to 116 atoms): 993 to 2,931 s each on 16 vCPUs (AMD EPYC).", "a search for a fragment's poses among spectators with the learned potential PET-MAD (116 atoms): 1,539 s on 16 vCPUs (Intel Xeon).", "rev-vdW-DF2 search for a saddle and its ends in our DFT code, with the learned potential PET-MAD choosing the steps (116 atoms): 3,779 s on 16 vCPUs (Intel Xeon).", "r²SCAN+rVV10 single point on a slab in our DFT code, with a search for lower electronic states, 2 runs (108 to 116 atoms): 262 to 398 s each on 16 vCPUs (Intel Xeon).", "optB88-vdW single point on a slab in our DFT code, with a search for lower electronic states, 2 runs (108 to 116 atoms): 51 to 156 s each on 16 vCPUs (AMD EPYC, Intel Xeon).", "RPBE single point on a slab in our DFT code, with a search for lower electronic states, 2 runs (108 to 116 atoms): 45 to 66 s each on 16 vCPUs (Intel Xeon).", "rev-vdW-DF2 force constants of an adsorbate by finite differences in our DFT code, 2 runs (116 atoms): 605 to 934 s each on 16 vCPUs (AMD EPYC, Intel Xeon)."]}